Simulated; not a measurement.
{"formula": "Fr3MnO4", "space_group": "Imm2", "property": "effective masses", "method": {"name": "r²SCAN+U+rVV10 without spin–orbit coupling or phonons, as the bare bands' conductivity masses, averaged over each edge's carriers at 300 K", "program": "The DFT code and BoltzTraP2 26.3.1"}, "notes": ["A carrier's mass is the harmonic mean over directions.", "The distance to the next band is the least at one k-point, among the states within 0.1 eV of the edge.", "The masses are averaged over magnetic domains.", "Spin–orbit coupling on its heavy atoms can change the masses markedly.", "The moments are held in their order, which a real crystal may have lost at 300 K. Another order, even of nearly the same energy, can halve or double a heavy mass.", "Values are capped at 50 mₑ. A heavier mass is only rough, and the interpolation's noise can make it far too light.", "These masses can depend strongly on the U, and with the same U two codes differed by a quarter in one of our tests. Real carriers in such a crystal may hop as small polarons, which are left out.", "The remaining notes are on the crystal's structure and ground state.", "Nearly all the compounds of Fr from which the hull is built are copies of like elements' compounds, so a missing competing phase is likelier than usual.", "In our tests on oxides, the gap in r²SCAN with a U missed measured ones by 0.5 eV on average, and was about as often too wide as too narrow.", "r²SCAN+U+rVV10 can choose the wrong magnetic order, or give one to a crystal that really has none."], "caution": "Some of these results are doubtful; see the notes after them.", "values": {"electron_mass_mₑ": 11, "electron_masses_by_direction_mₑ": {"along b": 5.1, "along c": 19, "along a": "over 50"}, "electron_density_of_states_mass_mₑ": 17, "effective_density_of_conduction_states_at_300_K_per_cm3": 1.8e+21, "distance_to_the_next_conduction_band_of_its_spin_eV": 0.0, "hole_mass_mₑ": 12, "hole_masses_by_direction_mₑ": {"along b": 6.9, "along c": 17, "along a": 18}, "hole_density_of_states_mass_mₑ": 13, "effective_density_of_valence_states_at_300_K_per_cm3": 1.2e+21, "distance_to_the_next_valence_band_of_its_spin_eV": 0.01}, "structure": {"cell": {"a": 6.367, "b": 8.905, "c": 6.802}, "sites": [["Fr", "2a", 0, 0, 0], ["Fr", "4d", 0, 0.2413, 0.4886], ["Mn", "2b", 0, 0.5, 0.0374], ["O", "4c", 0.2844, 0, 0.6846], ["O", "4d", 0, 0.3419, 0.8988]], "relaxed_in": "r²SCAN+U+rVV10 (U = 1.7 eV on Mn)", "starting_structure": "a guess, made by putting other elements into another crystal's structure, with its cell estimated from like compounds, by learned potentials and a fit to DFT's volumes"}, "ground_state": {"method": "r²SCAN+U+rVV10", "program": "dft", "energy_above_hull_meV_per_atom": 0, "magnetic_order": "antiferromagnetic", "kind_of_order_is_decided_in_this_method": false}, "notes_on_the_results": {"notes": ["Electrons: 5.14 mₑ along b, 18.8 along c and 53 along a, with a harmonic mean of 11.3. Their density-of-states mass, with all bands and valleys, is 17.0 mₑ. At the edge's own wavevector, the next band of its spin lies 0.16 eV higher. Among the states within 0.1 eV of the edge, that vertical distance falls to zero.", "HSE06 puts a band edge in another valley, so the masses may differ from these.", "The magnetic cell is twice as large as the crystal's primitive cell. That folds the bands, so the next band can be the same one, brought from another wavevector.", "The remaining notes are on the crystal's structure and ground state.", "An estimate puts this formula's other structure higher. It rests on a stored DFT result in the DFT code's r²SCAN+U, shifted by a fit to the scale of the DFT code's r²SCAN+U+rVV10. Only the shift depends on a structure that a learned potential relaxed.", "The magnetic order is undecided, since the lowest states are too close to rank with confidence.", "The gap depends on the order: in r²SCAN+U+rVV10 and on the same k-points, another state, with a net moment of 2.0 μB per formula unit, has a gap that is 0.16 eV narrower."], "on_the_method": {"known_error": "We have no test on magnets or on bands as narrow as its electrons' and holes', whose masses depend strongly on the functional and the U, and whose real carriers often hop as small polarons."}}, "run_times": {"this_property": ["r²SCAN+U+rVV10 single point with band energies, 6 runs (16 atoms, 96 k-points, spin-polarised): from 62 s (bands at 1 k-point) to 9.7 min (bands at 320 k-points) on 16 vCPUs (Intel Xeon), summing to 26 min.", "BoltzTraP2, band interpolation and Boltzmann transport (16 atoms, 12 bands, 408 irreducible k-points): 7 s on 4 vCPUs (AMD EPYC).", "Together these used 7.0 vCPU-hours."]}}